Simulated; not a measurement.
{"formula": "Zr2W2C3", "space_group": "C2/m", "property": "plasma frequency and Fermi velocity", "method": {"name": "r²SCAN", "program": "The DFT code and BoltzTraP2 26.3.1", "known_error": "In our tests on 28 metals, its plasma frequencies missed the measured ones by 13% in the median and were mostly too high, most of all in the magnets Fe and FeSn, at 1.7 and 2.6 times the measured."}, "notes": ["BoltzTraP2 interpolated the bands from 614 irreducible k-points. The sums over the Fermi surface are at 300 K, without spin–orbit coupling. The plasma frequency is Drude's, unscreened. All electrons are taken to have one mean free path λ, which isn't calculated. Correlations that make electrons heavier are left out."], "values": {"plasma_frequency_eV": 4.2, "rms_fermi_velocity_1e5_m_per_s": 4.83, "resistivity_times_mean_free_path_1e-16_ohm_m2": 14.4, "lowest_plasma_frequency_eV": 3.83, "highest_plasma_frequency_eV": 4.65, "resistivity_times_mean_free_path_along_best_axis_1e-16_ohm_m2": 12.2, "resistivity_times_mean_free_path_along_worst_axis_1e-16_ohm_m2": 16.8}, "structure": {"cell": {"a": 11.093, "b": 3.191, "c": 5.487, "beta": 108.83}, "sites": [["Zr", "4i", 0.3858, 0, 0.1626], ["W", "4i", 0.1485, 0, 0.3396], ["C", "2a", 0, 0, 0], ["C", "4i", 0.2476, 0, 0.749]], "relaxed_in": "r²SCAN", "starting_structure": "a calculated one from the Alexandria database"}, "ground_state": {"method": "r²SCAN", "program": "dft", "energy_above_hull_meV_per_atom": 37, "magnetic_order": "none"}, "notes_on_the_results": {"notes": ["The plasma frequency is 4.65 eV at 20° from [101], 4.07 along b and 3.83 at 19° from [10−1], with a root mean square of 4.20. On their own k-mesh, these sums have 0.38 states per eV and atom at the Fermi level.", "The resistivity times λ is 12.2 × 10⁻¹⁶ Ω m² at 21° from [101], 15.2 along b and 16.8 at 17° from [10−1], with a harmonic mean of 14.4."]}, "run_times": {"this_property": ["r²SCAN single point with band energies, 3 runs (7 atoms, 525 k-points): from 8 s (bands at 262 k-points) to 11 s (bands at 614 k-points) on 16 vCPUs (AMD EPYC), summing to 28 s.", "BoltzTraP2, band interpolation and Boltzmann transport, 2 runs (7 atoms, 4 bands): 6 s (262 irreducible k-points) and 7 s (614 irreducible k-points) on 4 vCPUs (AMD EPYC).", "Together these used 8.3 vCPU-minutes."]}}